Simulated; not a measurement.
{"formula": "K4CdBr6", "space_group": "R-3c", "property": "lattice thermal conductivity", "of": {"temperature_K": 600}, "method": {"name": "the phonons' Boltzmann equation with three-phonon, four-phonon and isotope scattering, and wave-like tunnelling between branches, on forces from r²SCAN+rVV10", "program": "The DFT code, phono3py 4.13 and FourPhonon 1.3, with our own scripts for the force constants", "known_error": "In our tests near 300 K, some in PBEsol, crystals that were too anharmonic for this method or had imaginary modes came out at 0.3 to 4 times the measured value."}, "notes": ["The crystal is taken as perfectly ordered, and any mixing of its elements on one kind of site, as in a solid solution, would usually lower the conductivity, and greatly if their masses differ widely.", "An element's sites are numbered in the order in which the structure lists them.", "Wavevectors q are in the reciprocal axes of the conventional cell.", "The remaining notes are on the crystal's structure and ground state.", "The gap of a halide in r²SCAN+rVV10 is typically 25 to 35% too narrow, by our tests."], "caution": "Some of these results are doubtful; see the notes after them.", "values": {"conductivity_W_per_m_K": null}, "structure": {"cell": {"a": 12.6, "c": 15.493}, "sites": [["K", "6a", 0, 0, 0.25], ["K", "18e", 0.3823, 0, 0.25], ["Cd", "6b", 0, 0, 0], ["Br", "36f", 0.0344, 0.1955, 0.396]], "relaxed_in": "r²SCAN+rVV10", "starting_structure": "a calculated one from the Materials Cloud three-dimensional crystals database, as copied in the data set Massive Atomic Diversity"}, "ground_state": {"method": "r²SCAN+rVV10", "program": "dft", "energy_above_hull_meV_per_atom": 0, "magnetic_order": "none"}, "notes_on_the_results": {"notes": ["The conductivity isn't settled, since in displacements as large as thermal motion's at 600 K the cubic forces are 43.4% of the harmonic ones, and we trust force constants of the lattice at rest only up to 30%. The fitted force constants give no imaginary phonon.", "Its phonons' widths are on average 18.6% of their frequencies, counting none as over 100%, where we trust this perturbation theory only up to 8%. Without four-phonon scattering, whose calculated rates are unsure once they are so high, the mean width would be 11.7%. The solution itself came to 0.32 W/(m K), as a mean over directions. That and the figures below may be far off, and count as no values. In our tests, crystals that were too anharmonic mostly came out at 0.4 to 0.9 times their measured conductivities, but CuI at 4 times. The force constants were fitted to the forces in 64 randomly displaced supercells, with Born charges found by perturbation theory with r²SCAN.", "By direction, the solution came to 0.29 W/(m K) in the plane of a and b, and 0.39 along c.", "The heat capacity is 1.28 MJ/(m³ K). In displacements as large as classical thermal motion's, the cubic forces are 43% of the harmonic ones. The strongest bonds set that figure, which says little of a loosely held atom. Over all the modes, most of which carry little heat, the phonons' widths are on average 18.6% of their frequencies, and would be 11.7% without four-phonon scattering. Four-phonon collisions make 20% of the scattering of those that carry the heat.", "Half of the heat is carried by phonons below 23 cm⁻¹, and nine tenths below 74, in a spectrum that reaches 182. Half is carried by free paths of over 3.9 nm, in modes that hold 0.71% of the heat capacity. Half is carried by phonons that are faster than 1.5 km/s, and half by those that live longer than 2.2 ps. These medians follow whichever modes still carry the heat, so more scattering can raise them.", "By frequency, in steps of 10 cm⁻¹ from zero, the shares of the heat are 7, 32, 22, 14, 6, 4, 3, 4, 2 and 1%, with 4% above 100. By branch, counted from the lowest at each wavevector, the first 6 carry 21, 25, 19, 8, 5 and 2%, and the other 60 together 21%.", "These are the 8 modes with the largest shares of the heat on this mesh of 375 wavevectors, each with its number of equivalent wavevectors, its frequency, speed and lifetime, and their joint share: branch 3 at q = (1/5, 0, 0), ×6, 18 cm⁻¹, 2.8 km/s, 4.9 ps, 5.7%; branch 3 at q = (0, 0, 1/5), ×2, 13 cm⁻¹, 3.1 km/s, 12 ps, 3.9%; branch 2 at q = (1/5, 0, 0), ×6, 11 cm⁻¹, 1.8 km/s, 8.3 ps, 3.8%; branch 1 at q = (1/5, 0, 0), ×6, 9 cm⁻¹, 1.5 km/s, 10 ps, 3.5%; branch 3 at q = (1/5, 0, 1/5), ×6, 22 cm⁻¹, 2.9 km/s, 3.3 ps, 3.1%; branch 3 at q = (0, 1/5, 1/5), ×6, 22 cm⁻¹, 2.8 km/s, 3.0 ps, 2.8%; branch 1 at q = (0, 1/5, 1/5), ×6, 12 cm⁻¹, 1.6 km/s, 8.6 ps, 2.7%; branch 2 at q = (0, 1/5, 1/5), ×6, 13 cm⁻¹, 1.7 km/s, 8.2 ps, 2.7%. The modes nearest Γ also stand for the longer waves that the mesh misses, so their shares, and those of the lowest frequencies, depend on the mesh. The four-phonon rates are sampled at random, so the lifetime and share of a mode that is scattered mostly that way can be far off.", "It would be 11% higher without four-phonon scattering, the same with one isotope of each element, and the same by relaxation times. Tunnelling between modes gives 60% of it, or 0.20 W/(m K), which is left out of the shares of the heat above. Our own correction for the longest sound waves, which phono3py's mesh samples poorly, gives 6% of the conductivity. In grains of 100 nm, whose walls scatter every phonon, it is 0.31 W/(m K), or 97% as much. That includes 0.20 W/(m K) of tunnelling, which was calculated again with the walls' scattering added to the modes' widths. Of the heat in those grains, tunnelling aside, half is carried below 25 cm⁻¹ and nine tenths below 76, and the lowest three branches carry 63%. With tunnelling, the conductivity within such a grain is 0.28 W/(m K) along a, 0.28 along b and 0.37 along c. Tunnelling isn't calculated again for the mean values without four-phonon scattering and with one isotope of each element, but is held at 0.20 W/(m K).", "By the fitted force constants, the lowest optical mode at Γ is 27 cm⁻¹, with 68% of its kinetic energy on Br and 32% on K (21% on K1 and 11% on K2); and the lowest mode of the waves that double the cell, at q = (1/2, 0, 1/2), is 27 cm⁻¹, moving the atoms mostly perpendicular to c, with 68% of its kinetic energy on Br, 21% on K (12% on K2) and 11% on Cd. Under 40 cm⁻¹ the fit can be off by tens of cm⁻¹, and can hide a weak instability. A mode can be low because its atoms are heavy, so these shares needn't show which atom is held most loosely.", "At 600 K its phonons are strongly damped. Heat then also shifts their frequencies, which is left out, and can change the value by a third or more.", "A separate calculation of its harmonic spectrum, by frozen waves, found no imaginary mode at its own wavevectors."]}, "run_times": {"this_property": ["Drawing of randomly displaced supercells: 2 s on 4 vCPUs (AMD EPYC).", "r²SCAN+rVV10 single point, 66 runs: from 8 s (66 atoms, 2 k-points) to 34 s (110 atoms, 4 k-points) on 16 vCPUs (AMD EPYC), summing to 17 min.", "r²SCAN+rVV10 single point, 2 runs (66 atoms, 1 k-point): 14 to 15 s each on 4 vCPUs (AMD EPYC).", "r²SCAN DFPT permittivity and Born charges with their ground state (22 atoms, 3×3×3 k-mesh, further k-points of its own for the field's response): 22 s on 16 vCPUs (AMD EPYC).", "phono3py and FourPhonon, phonon Boltzmann transport with three-phonon scattering and randomly sampled four-phonon processes, after a fit of force constants to given forces (22 atoms, 375 three-phonon q-points): 6.7 min on 16 vCPUs (AMD EPYC).", "Together these used 6.4 vCPU-hours."]}}